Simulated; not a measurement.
{"formula": "La4BiAs2", "space_group": "Cmcm", "property": "magnetic ground state among collinear orders", "method": {"name": "r²SCAN+rVV10", "program": "dft", "known_error": "On metals with no moment on V to Ni or in an f shell in our tests, it told rightly whether a magnet has a net moment or is an antiferromagnet in 4 of 7, gave moments to 7 of 18 that have no magnetic order, and made weak magnets' moments several times too large. Its competing phases and elements may have used any of our builds. Put on one zero, their energies agreed within 0.13 meV per atom in nine of ten, but about one magnetic run in fifty ended in another state."}, "notes": ["The moments are spins alone, and a site's is that within a sphere whose radius is about 0.4 of its atom's shortest bond.", "A label such as La2 counts that element's sites, in the structure's order.", "The values with spin–orbit coupling rest on a further run, with no atom moved and the spins started along c. All the others leave it out.", "r²SCAN+rVV10 can give a metal moments that are too large, or that the real one lacks, and can choose the wrong order."], "caution": "Some of these results are doubtful; see the notes after them.", "values": {"magnetic_order": "ferromagnetic", "kind_of_order_is_decided_in_this_method": false, "net_moment_μB_per_formula_unit": 0.97, "magnetisation_T": 0.049, "site_moments_μB": {"La2": 0.11, "La3": 0.07}, "spin_polarisation_at_fermi_level_percent": -3, "with_spin_orbit": {"net_spin_moment_μB_per_formula_unit": 1.03}, "without_it_on_the_same_k_points": {"net_spin_moment_μB_per_formula_unit": 1.03}, "list_of_orders": [{"order": "parallel spins", "energy_meV_per_magnetic_atom": 0}, {"order": "no moments", "energy_meV_per_magnetic_atom": 34}]}, "structure": {"cell": {"a": 4.421, "b": 14.256, "c": 14.627}, "sites": [["La", "4a", 0, 0, 0], ["La", "4c", 0, 0.4391, 0.25], ["La", "8f", 0, 0.2676, 0.6178], ["Bi", "4c", 0, 0.1072, 0.25], ["As", "8f", 0, 0.3647, 0.0604]], "relaxed_in": "r²SCAN+rVV10", "starting_structure": "a calculated one from the Alexandria database"}, "ground_state": {"method": "r²SCAN+rVV10", "program": "dft", "energy_above_hull_meV_per_atom": 37}, "notes_on_the_results": {"notes": ["By their coarse meshes of k-points, the list's energies can be several meV off.", "The polarisation is averaged over about 0.1 eV, and is negative since it favours the minority spin.", "The magnetic order is undecided, since a rougher run with opposed spins, which are slight within the atomic spheres, ended near or below parallel spins and wasn't followed up. The values are for the lowest of the other states.", "No state is clearly lower than this one, of those found from eight collinear starts. The list's distances and energies, per magnetic atom, are from rougher runs with fewer k-points, on the structure relaxed from parallel spins. With the two compared states relaxed and with the full k-points, the best other state lies 32 meV per magnetic atom higher. Most of the moment lies outside the spheres of the atoms that count as magnetic, so these energies aren't couplings between those atoms' spins. One rougher run, whose opposed spins are slight within the atomic spheres, ended 1.4 meV per magnetic atom below parallel spins, and isn't counted among the other states. So parallel spins may lead by less or not at all. The atoms that count as magnetic here are 3/4 of the La."]}}